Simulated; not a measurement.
{"formula": "ZrTiGe2Te2", "space_group": "P4mm", "property": "surface energy and work function", "of": {"face": "(0 0 1)", "terminations": ["Te, with Zr at 1.33 Å beneath it as cut", "Te, with Ti at 1.20 Å beneath it as cut"]}, "method": {"name": "r²SCAN+rVV10 on a slab", "program": "dft", "known_error": "In our r²SCAN tests, work functions were 0.2 eV too low on average and up to 0.7 (37 faces of 16 crystals), and five elements' mean surface energies within 21% of measurement; compounds' are untested."}, "notes": ["The surface stress is rough: in our test on one face of a metal, it went from 0.8 to 1.9 N/m with the mesh and the thickness.", "Layers, chains or molecules can stay where the learned potential left them, with forces under the limit, so the outer atoms' moves are unsure.", "The cut breaks no bond between nearest neighbours.", "The slab's two sides differ, so its energy and stress are their means, and any pair of numbers is in the order of the terminations.", "The slab is bare and stoichiometric. A learned potential (PET-OMat) chose its cut and starting positions, from which r²SCAN+rVV10 relaxed it, with its middle held. A reconstruction may have been missed, and no other thickness was tried.", "The values leave out spin–orbit coupling."], "values": {"mean_surface_energy_J_per_m2": 0.24, "cleavage_energy_meV_per_A2": 30.4, "work_function_eV": [4.79, 4.99], "mean_tensile_surface_stress_averaged_over_directions_N_per_m": 0.6, "outer_atoms_move_out_from_slab_middle_A": [{"Te": 0.04}, {"Te": 0.04}]}, "structure": {"cell": {"a": 3.697, "c": 9.589}, "sites": [["Zr", "1a", 0, 0, 0], ["Ti", "1b", 0.5, 0.5, 0.4372], ["Ge", "2c", 0.5, 0, 0.2271], ["Te", "1a", 0, 0, 0.5621], ["Te", "1b", 0.5, 0.5, 0.8617]], "relaxed_in": "r²SCAN+rVV10", "starting_structure": "a calculated one from the Open Quantum Materials Database", "slab": {"atoms": 12, "thickness_A": 19.2, "surface_cell": {"a": 3.7, "b": 3.7, "gamma": 90.0}}}, "ground_state": {"method": "r²SCAN+rVV10", "program": "dft", "energy_above_hull_meV_per_atom": 9, "magnetic_order": "none"}, "run_times": {"this_property": ["The learned potential PET-OMat, first guess at the structure, which DFT may not use (6 atoms): 9 s on 4 vCPUs (AMD EPYC).", "The learned potential PET-OMat, screening and relaxations of candidate slabs (at most 112 atoms, 12 faces): 2.1 min on 16 vCPUs (Intel Xeon).", "r²SCAN+rVV10 relaxation in a fixed cell (12 atoms, 100 k-points, cell with vacuum, 4 steps): 11 s on 16 vCPUs (AMD EPYC).", "r²SCAN+rVV10 single point (12 atoms, 225 k-points, cell with vacuum): 14 s on 16 vCPUs (AMD EPYC).", "r²SCAN+rVV10 single point (6 atoms, 1,575 k-points): 41 s on 4 vCPUs (Intel Xeon).", "Together these used 44 vCPU-minutes."]}}